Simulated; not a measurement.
{"formula": "MgFe2(PO4)2", "space_group": "P1", "property": "magnetic ground state among collinear orders", "method": {"name": "r²SCAN+U (U = 2.5 eV on Fe)", "program": "dft", "known_error": "On oxides and halides with a U in our tests, it told rightly whether a magnet has a net moment or is an antiferromagnet in 158 of 184, missed measured ordered moments by 0.3 μB on average, and gave an order to 10 of 11 that really have none. Its competing phases and elements may have used any of our builds. Put on one zero, their energies agreed within 0.13 meV per atom in nine of ten, but about one magnetic run in fifty ended in another state."}, "notes": ["The moments are spins alone, and a site's is that within a sphere whose radius is about 0.4 of its atom's shortest bond.", "A label such as Fe1 counts that element's sites, in the structure's order.", "In our tests on oxides, the gap in r²SCAN with a U missed measured ones by 0.5 eV on average, and was about as often too wide as too narrow."], "caution": "Some of these results are doubtful; see the notes after them.", "structure": {"cell": {"a": 4.986, "b": 5.132, "c": 6.54, "alpha": 74.91, "beta": 87.43, "gamma": 67.2}, "sites": [["Mg", "1a", 0, 0, 0], ["Fe", "1a", 0.2293, 0.2887, 0.3586], ["Fe", "1a", 0.6544, 0.7954, 0.747], ["P", "1a", 0.3198, 0.4079, 0.8433], ["P", "1a", 0.5993, 0.6791, 0.2756], ["O", "1a", 0.1148, 0.7362, 0.7689], ["O", "1a", 0.1995, 0.2625, 0.0402], ["O", "1a", 0.3011, 0.6762, 0.2246], ["O", "1a", 0.333, 0.2319, 0.6812], ["O", "1a", 0.5612, 0.8789, 0.4261], ["O", "1a", 0.6327, 0.3889, 0.8812], ["O", "1a", 0.7178, 0.8057, 0.0682], ["O", "1a", 0.8104, 0.3692, 0.3843]], "relaxed_in": "r²SCAN+U (U = 2.5 eV on Fe)", "starting_structure": "a calculated one from the Materials Project"}, "values": {"magnetic_order": "antiferromagnetic", "kind_of_order_is_decided_in_this_method": true, "net_moment_μB_per_formula_unit": 0.0, "site_moments_μB": {"Fe1": [3.38, -3.38], "Fe2": [3.46, -3.46], "O4": [0.04, -0.04], "O5": [0.05, -0.05], "O8": [0.04, -0.04]}, "list_of_orders": [{"order": "the ground state's order (spins opposed in none of the Fe1–Fe2 pairs at 3.21 Å, none at 4.29 Å, all at 4.56 Å and all at 4.76 Å)", "energy_meV_per_magnetic_atom": -3.9}, {"order": "spins opposed in none of the Fe1–Fe2 pairs at 3.21 Å, all at 4.29 Å, none at 4.56 Å and all at 4.76 Å", "energy_meV_per_magnetic_atom": -3.5}, {"order": "spins opposed in none of the Fe1–Fe2 pairs at 3.21 Å, none at 4.29 Å, none at 4.56 Å and all at 4.76 Å", "energy_meV_per_magnetic_atom": -2.7}, {"order": "spins opposed in none of the Fe1–Fe2 pairs at 3.21 Å, all at 4.29 Å, all at 4.56 Å and all at 4.76 Å", "energy_meV_per_magnetic_atom": -2.5}, {"order": "spins opposed in all of the Fe1–Fe2 pairs at 3.21 Å, none at 4.29 Å, all at 4.56 Å and none at 4.76 Å", "energy_meV_per_magnetic_atom": -1.7}, {"order": "parallel spins", "energy_meV_per_magnetic_atom": 0}]}, "ground_state": {"method": "r²SCAN+U", "program": "dft", "energy_above_hull_meV_per_atom": 37}, "notes_on_the_results": {"notes": ["By their coarse meshes of k-points, the list's energies can be several meV off.", "Spins are parallel out to 4.29 Å, and opposed in all of the Fe1–Fe2 pairs at 4.56 Å and in all at 4.76 Å. The spins form (1 1 −1) layers 1.5 to 1.7 Å apart, two up and two down.", "This is the lowest state found from 17 collinear starts. The list's distances and energies, per Fe, are from rougher runs with fewer k-points, on the structure relaxed from parallel spins. With the full k-points, and relaxed only where that promised a gain, this state lies 3.9 meV per Fe below parallel spins. Relaxing this order promised next to no gain, so its structure is the one to which the parallel start relaxed. The list leaves out further states, from −1.8 up.", "The electrons with a U may settle in several states, and this is the lowest that a search found in this cell."]}}